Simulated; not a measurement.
{"formula": "YMn4S8", "space_group": "R-3m", "property": "magnetic moments under pressure", "method": {"name": "r²SCAN, from cells of slightly less and more volume with the shape and atoms relaxed, at 0 K", "program": "dft", "known_error": "In our tests of r²SCAN on three strongly magnetic metals, the net moment's fall with pressure was within 12% of the measured one in two of them, but three times too small in YFe₂, and in 29 crystals whose d ln m/d ln V was 1 or more, another meta-GGA found no magnetic order in half, and typically differed by a factor of two in the rest."}, "notes": ["The remaining notes are on the crystal's structure and ground state.", "Without a U, r²SCAN can turn an insulating sulfide or selenide with moments into a metal, as r²SCAN did GaV₄S₈ in our tests, though most such metals had no gap in HSE06 either.", "r²SCAN can give a metal moments that are too large, or that the real one lacks, and can choose the wrong order."], "caution": "The crystal's structure or ground state is in some doubt; see the notes after the results.", "values": {"log_moment_slope_with_log_volume": 0.41, "hydrostatic_bulk_modulus_GPa": 49.6}, "structure": {"cell": {"a": 7.036, "c": 19.077}, "sites": [["Y", "3a", 0, 0, 0], ["Mn", "3b", 0, 0, 0.5], ["Mn", "9d", 0.5, 0, 0.5], ["S", "6c", 0, 0, 0.234], ["S", "18h", 0.1623, 0.8377, 0.0964]], "relaxed_in": "r²SCAN", "starting_structure": "a calculated one from the Alexandria database"}, "ground_state": {"method": "r²SCAN", "program": "dft", "energy_above_hull_meV_per_atom": 66, "magnetic_order": "ferrimagnetic", "kind_of_order_is_decided_in_this_method": false}, "notes_on_the_results": {"notes": ["With 2% less and more volume (steps of 0.02 in ln V), and the shape and atoms relaxed, in the same magnetic order, the pressure changes by +1.03 and −0.96 GPa, which is a bulk modulus of 49.6 GPa. Each 1% of volume changes a by 0.27% and c by 0.46%.", "The integral of the spin density's size, which is 1.28 μB per atom, changes by −0.83% when squeezed and by +0.83% when stretched, so d ln m/d ln V is 0.41. The net moment changes by +0.021 and −0.031 μB per formula unit.", "The remaining notes are on the crystal's structure and ground state.", "The magnetic order is undecided, since the lowest states are too close to rank with confidence.", "The Mn ions lie on a symmetry axis and, by a rough count from the net moment, may have their d level partly filled, and no run started from a Jahn–Teller distortion that alternates from ion to ion. So r²SCAN could have missed a gap that needs such a distortion, or an order of the orbitals or charges."]}, "run_times": {"this_property": ["r²SCAN relaxation in a fixed cell, 5 runs (13 atoms, 7×7×7 k-mesh, spin-polarised): from 12 s (1 step) to 21 s (4 steps) on 16 vCPUs (AMD EPYC), summing to 86 s."]}}